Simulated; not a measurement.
{"formula": "MoSeS", "space_group": "P6_3mc", "property": "point defect", "of": {"defect": "Se vacancy"}, "method": {"name": "DD-RSH-CAM supercell at one k-point, with the atoms held where r²SCAN+rVV10 left them after a search in PBEsol, and corrected for its size", "program": "VASP 6.6.1, with our DFT code for the band gap and the permittivities, and pydefect 0.10.1 for the correction", "known_error": "Seven anion vacancies' levels were 0.2 eV from measured ones on average."}, "notes": ["Charges from +2 to −2 were calculated, in a supercell of 54 atoms whose images lie 9.7 Å apart. There, at one mean-value k-point, away from Γ, VASP relaxed nine defect structures with PBEsol, and then, with r²SCAN+rVV10, the best at each charge that the defect held. A relaxation stops, often at its first step in the second functional, once it is predicted to gain under 4 meV more in the first or 8 meV in the second, and that gain is counted. One that runs out of steps may have up to 50 meV left. The size correction (after Kumagai and Oba) uses a static permittivity of 6.4 to 15.8 by axis.", "VASP then ran DD-RSH-CAM on three of the defect's structures and on the perfect cell, with the atoms held. Those are the states that were stable in r²SCAN or might become so, and the hybrid hasn't tested any other charge. The valence-band top is the perfect cell's highest level, moved by r²SCAN's step from its k-point to the true top, and the gap of 1.3 eV is DD-RSH-CAM's by our DFT code. DD-RSH-CAM's share of exact exchange falls from 100% at short range to 8% at long range, which is the inverse of the crystal's electronic permittivity, and is half way between at 0.4 Å. Where a band edge is made of d levels whose shell isn't full, DD-RSH-CAM's gap can be far too wide: by 1 to 3 eV in the monoxides from MnO to NiO (Liu et al., 2020, J. Phys.: Condens. Matter 32, 015502). In our tests it is 0.7 eV too wide in TiO₂, whose shell is empty, and in LiCoO₂, whose cobalt has no moment, it is 6.5 eV where HSE06 gives 4.2."], "caution": "The crystal's structure or ground state is in some doubt; see the notes after the results.", "structure": {"cell": {"a": 3.238, "c": 12.733}, "sites": [["Mo", "2b", "1/3", "2/3", 0], ["Se", "2b", "1/3", "2/3", 0.367], ["S", "2b", "1/3", "2/3", 0.6195]], "relaxed_in": "r²SCAN+rVV10", "starting_structure": "a calculated one from the Open Quantum Materials Database"}, "values": {"host_band_gap_eV": 1.34, "stable_charges": [0, -1], "transition_levels": [{"charges": "0/-1", "above_valence_band_eV": 0.78, "below_conduction_band_eV": 0.55}]}, "ground_state": {"method": "r²SCAN+rVV10", "program": "our DFT code", "energy_above_hull_meV_per_atom": 6, "magnetic_order": "none"}, "notes_on_the_results": {"notes": ["As the Fermi level rises through the gap, the defect's charge goes from 0 to −1. (0/−1) lies 0.78 eV above the valence-band top and 0.55 eV below the conduction-band bottom. No positive state was found to be stable in the gap.", "Counting from the valence-band top, the study from r²SCAN+rVV10's energies, in HSE06's gap of 1.4 eV, has (0/−1) at 0.88 eV. That puts (0/−1) 0.48 eV below HSE06's conduction-band bottom.", "At a charge of 0, its 3 nearest Mo (at first 2.52 Å away) move about 0.05 Å inwards. At a charge of −1, with one unpaired electron and 81% of the atoms' spin on three Mo, its 3 nearest Mo (at first 2.52 Å away) move by under 0.05 Å on average.", "The remaining notes are on the crystal's structure and ground state.", "At its size, the gap in r²SCAN+rVV10 is typically 20 to 40% too narrow, by our tests, and can be under half the real one."]}, "run_times": {"this_property": ["Our DFT code, r²SCAN DFPT permittivity and Born charges with their ground state (6 atoms, 243 k-points, further k-points of its own for the field's response): 13 s on 4 vCPUs (AMD EPYC).", "Our DFT code, RPA@r²SCAN dielectric matrix at one q-point with its ground state (6 atoms, 9 k-points, 1,038 empty bands, 150 eV screening cutoff): 28 s on 16 vCPUs (AMD EPYC).", "Our DFT code, DD-RSH-CAM single point, 2 runs (6 atoms, 243 k-points): 35 s each on 16 vCPUs (AMD EPYC).", "Our DFT code, DD-RSH-CAM's screened stand-in single point with band energies (6 atoms, 243 k-points, bands at 1 k-point): 48 s on 16 vCPUs (AMD EPYC).", "Our DFT code, r²SCAN single point, 2 runs (6 atoms): 5 s (98 k-points) and 7 s (432 k-points) on 4 vCPUs (AMD EPYC).", "Our DFT code, r²SCAN single point with band energies, 4 runs (6 atoms): from 6 s (243 k-points, bands at 4 k-points) to 13 s (300 k-points, bands at 124 k-points) on 4 vCPUs (AMD EPYC), summing to 35 s.", "Our DFT code, HSE06 single point with band energies (6 atoms, 243 k-points, bands at 1 k-point): 30 s on 16 vCPUs (AMD EPYC).", "Our DFT code, HSE06 single point (6 atoms, 243 k-points): 23 s on 16 vCPUs (AMD EPYC).", "Our DFT code, r²SCAN DFPT Γ-point phonons, permittivity and Born charges with their ground state (6 atoms, 243 k-points, further k-points of its own for the field's response): 23 s on 16 vCPUs (AMD EPYC).", "pydefect, finite-size charge corrections, 11 runs: 2 to 3 s each on 4 vCPUs (AMD EPYC), summing to 26 s.", "Its runs, timed or not, include those on the perfect crystal, and the semilocal search for the defect's structures."]}}